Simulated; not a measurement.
{"formula": "K2LiGdCl6", "space_group": "Fm-3m", "property": "Bader charges", "method": {"name": "r²SCAN+rVV10, with Bader's analysis of the density", "program": "our DFT code", "known_error": "In our tests on over 100 crystals, our DFT code's and VASP's mean charges of an element differed by 0.01 e in the median, and by about 0.3 e at most, in perchlorates, where our DFT code's match a calculation with all the electrons."}, "notes": ["A Bader charge is not an oxidation state: in a salt it's usually smaller, and in an alloy it also counts how the atoms share the space.", "Our own script averages the atoms' charges, and gives any maximum of the density on a bond between two like atoms of a non-metal or metalloid to those atoms.", "The remaining notes are on the crystal's structure and ground state.", "The gap of a halide in r²SCAN+rVV10 is typically 25 to 35% too narrow, by our tests.", "r²SCAN+rVV10 can choose the wrong magnetic order, or give one to a crystal that really has none."], "caution": "The crystal's structure or ground state is in some doubt; see the notes after the results.", "values": {"mean_charges_e": {"K": 0.9, "Li": 0.91, "Gd": 2.07, "Cl": -0.8}, "mean_basin_volumes_Å3": {"K": 24.1, "Li": 3.5, "Gd": 15.5, "Cl": 33.6}}, "structure": {"cell": {"a": 10.24}, "sites": [["K", "8c", 0.25, 0.25, 0.25], ["Li", "4a", 0, 0, 0], ["Gd", "4b", 0.5, 0.5, 0.5], ["Cl", "24e", 0.2432, 0, 0]], "relaxed_in": "r²SCAN+rVV10", "starting_structure": "a calculated one from the Alexandria database"}, "ground_state": {"method": "r²SCAN+rVV10", "program": "our DFT code", "energy_above_hull_meV_per_atom": 62, "magnetic_order": "ferromagnetic", "kind_of_order_is_decided_in_this_method": false}, "notes_on_the_results": {"notes": ["The remaining notes are on the crystal's structure and ground state.", "The magnetic order is undecided, since the lowest states are too close to rank with confidence. The spins lie 7.2 Å or more apart and hardly couple, so they would be paramagnetic at all but the lowest temperatures."]}, "run_times": {"this_property": ["Our DFT code, r²SCAN+rVV10 single point with Bader charges (10 atoms, 6×6×6 k-mesh, spin-polarised): 63 s on 4 vCPUs (Intel Xeon)."]}}